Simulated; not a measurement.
{"formula": "Ag6Al5", "space_group": "P-1", "property": "optical response and colour of a metal", "method": {"name": "r²SCAN", "program": "dft", "known_error": "In our tests on 21 metals, its reflectance near 633 nm missed the measured one by 4 percentage points in the median, but by 19 to 28 in copper, TiN and AuAl₂, and in an earlier test by 38 in VN."}, "notes": ["The spectrum is that of independent particles, without local fields or spin–orbit coupling. The free electrons' damping isn't calculated, but taken as 0.1 eV. The transitions between bands are smeared by 0.1 eV, and their lifetimes, which would smooth peaks and dips, are left out.", "A reflectance is a flat surface's at normal incidence, and the colour is that of its mirror reflection in daylight. They and ε are means over polarisations. The film is free-standing and has that mean ε, and the sunlight is AM1.5G. The sphere is far smaller than the wavelength, and a value for a range is a mean over photon energy.", "r²SCAN puts the filled d bands of Ag too high, so any transitions from them begin too low, in a true metal by some tenths of an eV.", "The lowest plasmon is taken as the first energy at which ε₁ rises through zero with an ε₂ under 2, or under 5 if that zero is sharp. The strongest peak of energy loss can lie far higher. Over 8 eV ε₁ often grazes zero, so the plasmon can be many eV wide, and another zero could have counted. Its energy hasn't been tested against measurement."], "caution": "The crystal's structure or ground state is in some doubt; see the notes after the results.", "structure": {"cell": {"a": 4.926, "b": 5.055, "c": 7.415, "alpha": 93.08, "beta": 96.33, "gamma": 99.33}, "sites": [["Ag", "2i", 0.103, 0.188, 0.3736], ["Ag", "2i", 0.2695, 0.5448, 0.0954], ["Ag", "2i", 0.443, 0.9134, 0.8118], ["Al", "1a", 0, 0, 0], ["Al", "2i", 0.1861, 0.3627, 0.7338], ["Al", "2i", 0.3587, 0.7238, 0.456]], "relaxed_in": "r²SCAN", "starting_structure": "a calculated one from the Alexandria database"}, "values": {"unscreened_plasma_energy_of_free_electrons_eV": 6.1, "least_unscreened_plasma_energy_over_polarisations_eV": 5.26, "polarisation_of_plasmon_and_onset": "in the direction in which the crystal conducts best", "lowest_plasmon_eV": 11.44, "interband_onset_eV": null, "reflectance_percent": {"450 nm": 69, "550 nm": 75, "633 nm": 76, "650 nm": 76}, "permittivity_at_633_nm": {"ε1": -19, "ε2": 19}, "interband_ε2": {"0.5 eV": 125, "0.75 eV": 81, "1 eV": 54, "1.25 eV": 38, "1.5 eV": 27, "2 eV": 18, "3 eV": 9.9, "5 eV": 3.5}, "plasmonic_quality_−ε1/ε2_at_633_nm": 0.97, "colour_CIELAB": {"L*": 89, "a*": -1, "b*": 4, "C*": 4}, "sunlight_absorbed_by_an_opaque_piece_percent": 23, "daylight_through_a_10_nm_film_percent": 21, "width_of_hyperbolic_range_eV": 0.0, "absorption_of_a_small_sphere_in_water_um2_per_um3": {"400 to 700 nm": 13, "700 to 1350 nm": 2.5}, "mean_interband_ε2_from_800_to_2500_nm": 60}, "ground_state": {"method": "r²SCAN", "program": "dft", "energy_above_hull_meV_per_atom": 45, "magnetic_order": "none"}, "notes_on_the_results": {"notes": ["The free electrons' plasma energy is 6.10 eV (7.2 at 17° from b, 5.6 at 40° from a and 5.3 at 52° from c). The plasmon is given for light polarised in the direction in which the crystal conducts best. With the transitions between bands, the lowest plasmon lies at 11.44 eV, where that polarisation's ε₁ rises through zero and ε₂, with the free electrons' part, is 1.6.", "For light polarised in the direction in which the crystal conducts best, the ε₂ of the transitions between bands is already over 1 at 0.3 eV, the lowest energy that is looked at, so no onset is given. A clear window, in which it stays under 1 just above the plasmon, is looked for only where the plasmon lies under 5 eV.", "At 633 nm, by axis, ε is −27 + 12i at 19° from b, −19 + 19i at 39° from c and −10 + 26i at 53° from c. Depending on the polarisation, the reflectance runs from 66 to 86%, a contrast of 20 points.", "The absorption of a small sphere of it in water has no strong, clear peak between 0.5 and 5 eV, but rises to 154 μm² per μm³ by 5 eV. The sphere's plasmon needs ε₁ near −3.5 and a small ε₂.", "The remaining notes are on the crystal's structure and ground state.", "Another structure of this formula, one from Alexandria in space group Cm, lies 8 meV per atom below the crystal."]}, "run_times": {"this_property": ["r²SCAN single point with independent-particle optics (11 atoms, 324 k-points, 121 bands, k·p interpolation between the k-points): 84 s on 16 vCPUs (Intel Xeon)."]}}